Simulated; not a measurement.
{"film": "amorphous In–Ga–Zn oxide (In:Ga:Zn = 1:3:2)", "defect": "an oxygen vacancy", "method": "Plane-wave PAW DFT in VASP 6.6.1, with the potentials In_d, Ga_d_GW, Zn, O and H, at 450 eV, in a periodic amorphous cell of about 72 metal atoms, made self-consistent at the one k-point (¼, ¼, ¼). Each run begins with a rough one in PBEsol, which in a charged cell gives a BRMIX warning, as it starts from neutral atoms. Every run is a single point at a structure that r²SCAN relaxed in our DFT code, in a cell that a learned potential had quenched. A defect's structure is a minimum from a search about one site. It needn't be the lowest there, nor its charge the stable one. The cell has one defect for about 100 O, and a uniform background cancels any charge. Its O are matched to the perfect film's by the least movement, which also names any vacant site, and a distance from the defect is from the nearest of that site and its H. r²SCAN and LAK are meta-GGAs, and HSE06 is a screened hybrid. A quadrupole coupling, as NMR sees it, is C_Q = eQV_zz/h, where V_zz is the largest principal value in size of the electric field gradient at the nucleus, with the atoms at rest and no spin. η is that tensor's asymmetry, from 0 to 1, and near 1 the sign of C_Q means little. Q is 2.85783 for ²H, −25.58 for ¹⁷O, 772 for ¹¹⁵In, 107 for ⁷¹Ga and 122 for ⁶⁷Zn, in mb (Pyykkö, Mol. Phys. 116, 1328, 2018), the last good to 8%. The cores are frozen, so their polarisation is left out. The atoms described are any H, any hydroxyl's O, the nearest metal to any H on metal and, where electrons are trapped, the nearby metal or pair of metals whose spheres gain most s electrons in r²SCAN. Beside an H, those must also match the metals that hold the electrons in our DFT code. If that leaves no O or no metal, the most changed one is added, which is that within 4 Å whose 1s level the defect moves most, up or down. In, Ga and Zn count as bonded to O within 2.65, 2.35 and 2.5 Å, and to H within 2.45, 2.2 and 2.25, and H to O within 1.3.", "film's_making": "The film is modelled by 8 cubic, periodic and stoichiometric cells of 168 atoms, with no surface and no hydrogen of their own. A learned potential cooled each from a melt, at 10 K/ps from 1,900 to 700 K, at no pressure. r²SCAN relaxed the cells to zero pressure, though a cube keeps a shear stress of about 1 GPa, and aged them: it put a vacancy (neutral, and +2) or a proton at each O, or a hydride beside each metal atom, relaxed, undid that and relaxed again, and kept any form that was over 0.04 eV lower with no O–O or metal–metal bond. A wider search can still find lower ones. A sputtered or ALD film isn't made so, and its structure may differ.", "known_errors": "Against PySCF's r²SCAN with all electrons in 11 small molecules, the gradients at In, Ga and Zn were on average 10 to 12% too small with the usual potentials, and 2 to 4% with semicore ones, which free the next s and p shells. With either they were about 4% too small at O, and 3% too large at H. In four cells of amorphous InGaZnO₄, semicore potentials raised In's by 10%, Ga's by 9% and Zn's by 4%. No value here is corrected for that. In five defects' cells with the usual potentials, a cutoff of 600 eV or four k-points moved an element's in r²SCAN by under 1% on average. No larger cell was tried, and no second code has repeated a film.", "lab_check": "Against seven measured couplings of Zn, Ga and O in crystalline oxides and hydroxides, r²SCAN's median miss was 20%, which misses our bar of 15%, LAK's 20% and HSE06's 18%. r²SCAN's were 20 to 26% too small at three Ga, 43% at the one Zn, and up to 17% too large at three O. With semicore potentials, which we tried afterwards, its median miss was 18%. We found none at In or H, or in a film.", "series": "Quadrupole couplings: oxygen vacancies in amorphous In–Ga–Zn oxide (In:Ga:Zn = 1:3:2)", "cell": {"name": "cell 5, site 98", "atoms_with_no_defect": "In12 Ga36 Zn24 O96", "side_Å": 12.89, "film's_density_g/cm³": 5.48}, "charge": "+2", "metals_about_the_vacant_site_in_the_perfect_film": "InGaZn2", "atoms_within_4_Å_of_the_defect_or_described_below,_by_their_numbers_in_this_cell,_xyz_in_Å": "the vacant site: 0.00 0.00 0.00; O 114: -1.58 0.13 0.77; Ga 20: -0.89 1.78 0.06; Zn 60: -0.01 -0.62 2.05; Zn 62: -1.82 -1.75 0.14; O 90: 1.07 1.83 1.42; In 5: 1.75 0.74 -1.89; O 79: 0.51 2.39 -1.13; O 158: 0.05 0.11 -2.81; O 152: 1.88 -0.93 2.07; O 150: -1.15 -2.35 -1.57; O 118: -0.95 -2.35 1.74; O 83: -2.02 2.24 -1.39; O 98: 3.26 0.80 -0.50; O 75: -1.44 2.89 1.38; Ga 47: -0.46 -1.59 -3.13; Zn 63: 2.52 0.85 2.48; Ga 13: -3.16 0.24 1.88; O 102: -0.48 0.53 3.63; Zn 50: 1.44 3.49 0.31; O 146: 2.80 -1.16 -2.35; In 10: -0.08 2.58 2.97", "about_this_form": ["A wider search in r²SCAN has since found a lower form at this site and charge.", "The film doesn't go back once this defect is undone, so its changes include a lasting rearrangement."], "nuclei": [{"nucleus": "¹⁷O of atom 114", "is": "the most changed O within 4 Å", "neighbours_(and_how_many_O_each_metal_has)": "Ga at 1.93 Å (4 O), Ga at 1.93 Å (4 O), Zn at 1.99 Å (4 O), Zn at 2.16 Å (4 O)", "from_the_defect_Å": 1.76, "in_the_perfect_film": "Ga at 1.82 Å (4 O), Zn at 1.94 Å (5 O), Ga at 1.97 Å (5 O)", "moved_from_there_Å": 1.08, "in_the_perfect_film_in_r²SCAN": {"C_Q_MHz": 4.14, "η": 0.63}, "C_Q_MHz": {"r²SCAN": -3.61, "LAK": -3.49, "HSE06": -3.73}, "η": {"r²SCAN": 0.82, "LAK": 0.8, "HSE06": 0.83}}, {"nucleus": "⁷¹Ga of atom 13", "is": "the most changed metal within 4 Å", "neighbours": "O at 1.82, 1.82, 1.84 and 1.93 Å; nearest metal Zn at 2.82 Å", "from_the_defect_Å": 3.68, "in_the_perfect_film": "O at 1.79, 1.82, 1.83 and 1.84 Å; nearest metal Zn at 2.93 Å", "moved_from_there_Å": 0.35, "in_the_perfect_film_in_r²SCAN": {"C_Q_MHz": 11.3, "η": 0.43}, "C_Q_MHz": {"r²SCAN": 13.1, "LAK": 13.0, "HSE06": 13.6}, "η": {"r²SCAN": 0.93, "LAK": 0.93, "HSE06": 0.92}}], "other_atoms_within_4_Å": {"columns": "the atom (and its neighbours), its distance from the defect in Å, C_Q in MHz in the perfect film in r²SCAN, the same here in r²SCAN, LAK and HSE06, and η here in r²SCAN", "rows": ["Ga 20 (4 O, was 5 O) 1.99 9.0 -17.4 -17.3 -17.9 0.42", "Zn 60 (4 O) 2.14 -12.8 29.7 30.2 30.0 0.27", "Zn 62 (4 O, was 5 O) 2.53 19.9 -18.7 -18.9 -19.4 0.59", "O 90 (InZn2, was InGaZn) 2.55 4.63 0.96 0.99 -1.03 0.99", "In 5 (5 O) 2.68 -324 -343 -340 -363 0.89", "O 79 (InGa2Zn) 2.69 -1.51 2.35 2.33 2.42 0.15", "O 158 (In2Ga) 2.81 4.29 4.12 3.78 4.34 0.68", "O 152 (GaZn2) 2.94 3.77 4.29 4.01 4.44 0.87", "O 150 (InGaZn2) 3.05 2.44 2.56 2.39 2.69 0.99", "O 118 (InGaZn2) 3.07 -2.80 2.20 2.04 2.28 0.87", "O 83 (Ga2Zn2) 3.32 -1.63 2.34 2.22 2.42 0.35", "O 98 (In2Ga) 3.39 5.38 4.53 4.18 4.72 0.91", "O 75 (InGaZn) 3.51 5.22 4.07 3.81 4.28 0.74", "Ga 47 (4 O) 3.54 -17.3 -16.4 -16.3 -17.1 0.56", "Zn 63 (4 O) 3.63 26.3 22.5 22.9 22.8 0.54", "O 102 (In2Zn2) 3.70 1.96 -1.98 -1.91 -2.12 0.72", "Zn 50 (4 O) 3.79 20.6 20.3 20.8 20.7 0.43", "O 146 (In2Ga) 3.83 4.50 4.47 4.06 4.75 0.34", "In 10 (5 O) 3.94 253 201 199 213 0.39"]}, "run_times": ["r²SCAN ground state, with core levels and field gradients, in VASP, 2 runs (167 to 168 atoms): 504 to 654 s each on 16 vCPUs (AMD EPYC, Intel Xeon).", "LAK ground state, with core levels and field gradients, in VASP (167 atoms): 728 s on 16 vCPUs (AMD EPYC).", "HSE06 ground state, with core levels and field gradients, in VASP (167 atoms): 3,179 s on 16 vCPUs (AMD EPYC)."]}